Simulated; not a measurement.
{"formula": "NbNi3", "space_group": "Pmmn", "property": "relaxed structure and ground state", "method": {"name": "optB86b-vdW", "program": "VASP 6.6.1", "in_general": "The crystal is relaxed with density functional theory in VASP, a plane-wave PAW code, using optB86b-vdW, a nonlocal van der Waals functional, with spin. DFT starts from a learned potential's guess (PET-MAD or PET-OMat) where that lies near the starting structure, and from the starting structure too where the guess goes far. A few collinear magnetic orders are tried wherever a moment survives, and the relaxation keeps the starting symmetry unless such an order lowers it. All this is at 0 K, for perfectly ordered crystals, without zero-point energy, spin–orbit coupling or a Hubbard U. VASP gives the energies, forces and stresses, and our own optimiser moves the atoms and the cell, with the stress corrected for the finite cutoff."}, "structure": {"origin_choice": 2, "cell": {"a": 4.226, "b": 5.079, "c": 4.523}, "sites": [["Nb", "2a", 0.25, 0.25, 0.1513], ["Ni", "2b", 0.25, 0.75, 0.1821], ["Ni", "4e", 0.25, 0.0006, 0.6591]], "relaxed_in": "optB86b-vdW", "starting_structure": "a measured one from the Crystallography Open Database", "before_relaxation": {"space_group": "Pmmn", "origin_choice": 2, "cell": {"a": 4.25, "b": 5.11, "c": 4.54}, "sites": [["Nb", "2a", 0.25, 0.25, 0.167], ["Ni", "2b", 0.25, 0.75, 0.167], ["Ni", "4e", 0.25, 0, 0.667]]}}, "values": {"volume_Å3_per_atom": 12.13, "density_g_per_cm3": 9.2, "formation_energy_eV_per_atom": -0.328, "band_gap_eV": 0.0, "magnetic_order": "none"}, "measured": ["Measured at an unlisted temperature: a = 4.250 Å, b = 5.110 Å and c = 4.540 Å (Zhurnal Neorganicheskoi Khimii 3, 1626, 1958; COD 1522733). The relaxed volume is 1.5% smaller. In the measured cell, the relaxed fractional coordinates put every atom within 0.08 Å of its measured place."], "notes_on_the_results": {"notes": ["Relaxed NbNi₃: space group Pmmn, 8 atoms in the primitive cell, 12.13 Å³ per atom, 9.20 g/cm³", "Neighbours: Nb has 12 Ni at 2.54 to 2.62 Å [anticuboctahedron]. Ni1 has 8 Ni (2 at 2.51, 4 at 2.57 and 2 at 2.69 Å) and 4 Nb (2 at 2.54 and 2 at 2.60 Å) [anticuboctahedron]. Ni2 has 8 Ni at 2.51 to 2.69 Å and 4 Nb (1 at 2.56, 2 at 2.61 and 1 at 2.62 Å) [anticuboctahedron]. The shortest Nb–Nb distance is 3.58 Å.", "Formation energy: −0.328 eV per atom, from bcc Nb (space group Im-3m) and ferromagnetic fcc Ni (space group Fm-3m).", "Magnetism: no moments. No lower state came from starting with parallel spins.", "Band gap (optB86b-vdW): none, so it is a metal. The density of states at the Fermi level, averaged over about 0.1 eV, is 0.66 per eV per atom."]}, "run_times": {"this_calculation": ["VASP, optB86b-vdW single point, 5 runs (8 atoms): from 80 s (48 k-points, spin-polarised, light settings) to 3.6 min (240 k-points, spin-polarised, light settings) on 16 vCPUs (AMD EPYC), summing to 13 min.", "The learned potential PET-OMat, finite-difference Hessian to precondition DFT's relaxation, 2 runs (8 atoms): 8 s each on 4 vCPUs (Intel Xeon).", "VASP, optB86b-vdW relaxation, 2 runs (8 atoms, 3 steps): 4.9 min (200 k-points) and 11 min (490 k-points) on 16 vCPUs (AMD EPYC).", "VASP, optB86b-vdW single point with band energies (8 atoms, 490 k-points, bands at 220 k-points): 3.3 min on 16 vCPUs (AMD EPYC).", "Together these used 8.7 vCPU-hours."]}}